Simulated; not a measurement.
{"formula": "Ba(BF4)(PF6)", "space_group": "P-62m", "property": "effective masses", "method": {"name": "r²SCAN without spin–orbit coupling or phonons, as the bare bands' conductivity masses, averaged over each edge's carriers at 300 K", "program": "The DFT code and BoltzTraP2 26.3.1"}, "notes": ["A carrier's mass is the harmonic mean over directions.", "The distance to the next band is the least at one k-point, among the states within 0.1 eV of the edge.", "A density-of-states mass gives the effective density of states at 300 K, and can lie under the conductivity mass where a band isn't parabolic.", "Spin–orbit coupling splits a degenerate valence top, and can make the holes' density-of-states mass lighter.", "The remaining notes are on the crystal's structure and ground state.", "The gap of a halide in r²SCAN is typically 25 to 35% too narrow, by our tests."], "caution": "Some of these results are doubtful; see the notes after them.", "values": {"electron_mass_mₑ": 0.66, "electron_masses_by_direction_mₑ": {"in the ab plane": 0.69, "along c": 0.6}, "electron_density_of_states_mass_mₑ": 0.65, "effective_density_of_conduction_states_at_300_K_per_cm3": 1.3e+19, "conduction_bottom_at": "Γ", "distance_to_the_next_conduction_band_eV": 0.9, "hole_mass_mₑ": 35, "hole_masses_by_direction_mₑ": {"in the ab plane": 46, "along c": 24}, "hole_density_of_states_mass_mₑ": 19, "effective_density_of_valence_states_at_300_K_per_cm3": 2.2e+21, "valence_top_at": "Γ", "distance_to_the_next_valence_band_eV": 0.0}, "structure": {"cell": {"a": 10.409, "c": 6.173}, "sites": [["Ba", "1a", 0, 0, 0], ["Ba", "2d", "1/3", "2/3", 0.5], ["B", "3g", 0.2484, 0, 0.5], ["P", "3f", 0.562, 0, 0], ["F", "3f", 0.4095, 0, 0], ["F", "3f", 0.717, 0, 0], ["F", "6i", 0.1716, 0, 0.3148], ["F", "6k", 0.1263, 0.3899, 0.5], ["F", "12l", 0.1276, 0.6272, 0.186]], "relaxed_in": "r²SCAN", "starting_structure": "a calculated one from the Materials Project"}, "ground_state": {"method": "r²SCAN", "program": "dft", "energy_above_hull_meV_per_atom": 0, "magnetic_order": "none"}, "notes_on_the_results": {"notes": ["Two bands meet at the valence top.", "A check of the slopes at some points suggests that the interpolation makes the holes about 9% too heavy."], "on_the_method": {"known_error": "We have no test on bands as narrow as its holes', whose masses depend strongly on the functional, and whose real carriers often hop as small polarons, while in our tests the electrons' masses of 12 semiconductors were 8% off HSE06's."}}, "run_times": {"this_property": ["r²SCAN single point with band energies, 5 runs (39 atoms, 36 k-points): from 26 s (bands at 16 k-points) to 4.5 min (bands at 320 k-points) on 16 vCPUs (AMD EPYC), summing to 9.3 min.", "BoltzTraP2, band interpolation and Boltzmann transport (39 atoms, 19 bands, 67 irreducible k-points): 8 s on 4 vCPUs (AMD EPYC).", "Together these used 2.5 vCPU-hours."]}}